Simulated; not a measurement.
{"formula": "LaAlO3", "space_group": "Imma", "property": "spin–orbit splittings at the band edges", "method": {"name": "r²SCAN with spin–orbit coupling", "program": "dft", "known_error": "In our tests on 11 semiconductors with no atom heavier than tellurium, r²SCAN's split-off energies were typically 5% under the measured ones (in Carrier and Wei, arXiv:cond-mat/0403409), while its gaps are usually too narrow, and its spin splittings have had only one test against measurement (Sakano et al., arXiv:1205.3005)."}, "notes": ["The bands, and so the gap, were made self-consistent with spin–orbit coupling, with no atom moved.", "The crystal has an inversion, which with time reversal keeps every level twofold, so no band's spins are split.", "Coordinates of k are in the reciprocal axes of the conventional cell.", "The remaining notes are on the crystal's structure and ground state.", "The gap in r²SCAN is typically 20 to 30% too narrow, by our tests."], "values": {"r²SCAN_gap_without_the_coupling_eV": 4.23, "r²SCAN_gap_with_the_coupling_eV": 4.23, "valence_top_at": "zone-boundary point k = (0.5, 0, 0.5)", "conduction_bottom_at": "Γ", "valence_spin_splitting_meV": 0, "valence_spin_splitting_coefficient_α_eV_Å": 0, "conduction_spin_splitting_meV": 0, "conduction_spin_splitting_coefficient_α_eV_Å": 0}, "measured": ["The measured band gap is 5.6 eV, an indirect gap, at room temperature, from Tauc plots, on a single crystal, for the crystal whose published structure has space group R-3c (Nepomniashchaia et al., Optical Materials Express, 2022).", "A measured gap includes the effects of vibrations and of spin–orbit coupling, which usually narrow it, and an optical one is lower again by the exciton's binding. Where the gap is indirect, a value that isn't said to be direct or indirect may be the lowest direct gap.", "Measured on LaAlO3 (phase not stated): band gap 5.8 eV.", "Measured on LaAlO3 (amorphous): band gap 5.6 eV.", "Measured on LaAlO3 (perovskite, R-3c): band gap 5.6 eV."], "structure": {"cell": {"a": 5.36, "b": 7.572, "c": 5.374}, "sites": [["La", "4e", 0, 0.25, 0.4993], ["Al", "4a", 0, 0, 0], ["O", "4e", 0, 0.25, 0.9641], ["O", "8g", 0.25, 0.0183, 0.25]], "relaxed_in": "r²SCAN", "starting_structure": "a calculated one from the Materials Project"}, "ground_state": {"method": "r²SCAN", "program": "dft", "energy_above_hull_meV_per_atom": 0, "magnetic_order": "none"}, "notes_on_the_results": {"notes": ["Without the coupling, neither edge is a threefold level that lies clear of the other bands, so no split-off energy is given."]}, "run_times": {"this_property": ["r²SCAN+SOC single point with band energies (10 atoms, 72 k-points, with a search for the band edges over many further k-points): 8 s on 16 vCPUs (AMD EPYC)."]}}